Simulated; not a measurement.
{"formula": "K2WBr2Cl4", "space_group": "I4/m", "property": "magnetic ground state among collinear orders", "method": {"name": "r²SCAN+U+rVV10 (U = 3 eV on W)", "program": "dft", "known_error": "On oxides and halides with a U in our tests, it told rightly whether a magnet has a net moment or is an antiferromagnet in 158 of 184, missed measured ordered moments by 0.3 μB on average, and gave an order to 10 of 11 that really have none. Its competing phases and elements may have used any of our builds. Put on one zero, their energies agreed within 0.13 meV per atom in nine of ten, but about one magnetic run in fifty ended in another state."}, "notes": ["The moments are spins alone, and a site's is that within a sphere whose radius is about 0.4 of its atom's shortest bond. That holds only a third to three quarters of a 4d or 5d ion's spin.", "The values with spin–orbit coupling rest on a further run, with no atom moved and the spins started along c. All the others leave it out.", "The magnetic orders were compared without spin–orbit coupling, which is strong on W, and can change which is lowest."], "caution": "Some of these results are doubtful; see the notes after them.", "values": {"magnetic_order": "antiferromagnetic", "kind_of_order_is_decided_in_this_method": true, "net_moment_μB_per_formula_unit": 0.0, "site_moments_μB": {"W": [1.26, -1.26]}, "with_spin_orbit": {"sizes_of_spin_moments_μB": {"W": 1.23}}, "without_it_on_the_same_k_points": {"sizes_of_spin_moments_μB": {"W": 1.26}}, "list_of_orders": [{"order": "the ground state's order (spins opposed in none of the W–W pairs at 6.79 Å and all at 7.21 Å)", "energy_meV_per_magnetic_atom": -4.0}, {"order": "spins opposed in all of the W–W pairs at 6.79 Å and half at 7.21 Å", "energy_meV_per_magnetic_atom": -2.5}, {"order": "spins opposed in half of the W–W pairs at 6.79 Å and half at 7.21 Å", "energy_meV_per_magnetic_atom": -2.3}, {"order": "parallel spins", "energy_meV_per_magnetic_atom": 0}]}, "structure": {"cell": {"a": 6.79, "c": 10.77}, "sites": [["K", "4d", 0, 0.5, 0.25], ["W", "2a", 0, 0, 0], ["Br", "4e", 0, 0, 0.2412], ["Cl", "8h", 0.184, 0.298, 0]], "relaxed_in": "r²SCAN+U+rVV10 (U = 3 eV on W)", "starting_structure": "a calculated one, made by putting other elements into a structure from the Materials Project or the Crystallography Open Database and relaxing it with the learned potential PET-OMat"}, "ground_state": {"method": "r²SCAN+U+rVV10", "program": "dft", "energy_above_hull_meV_per_atom": 0}, "notes_on_the_results": {"notes": ["By their coarse meshes of k-points, the list's energies can be several meV off.", "Spins are parallel out to 6.79 Å, and opposed in all of the W–W pairs at 7.21 Å and in none at 9.60 Å. The spins form alternating (001) layers, 5.4 Å apart. With its spins parallel, the net moment is 2.00 μB per formula unit, which counts the spin outside the spheres too.", "This is the lowest state found from five collinear starts. The list's distances and energies, per W, are from rougher runs with fewer k-points, on the structure relaxed from parallel spins. With the full k-points, and relaxed only where that promised a gain, this state lies 4.0 meV per W below parallel spins. Relaxing this order promised next to no gain, so its structure is the one to which the parallel start relaxed. The list leaves out the state without moments, which lies at +1843.", "The electrons with a U may settle in several states, and this is the lowest that a search found in this cell.", "The gap in r²SCAN+U+rVV10 may be too narrow, but a U on Mo or W can also open a gap in a crystal that is really a metal."]}}